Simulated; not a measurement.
{"formula": "LiYbS2", "space_group": "R-3m", "property": "electric field gradients and quadrupole couplings", "method": {"name": "r²SCAN", "program": "dft", "known_error": "In our tests on 74 crystals, none a known magnet or with a U, 83 quadrupole couplings lay typically 10% from the measured ones, but small ones can be far off, and in four salts with nearly degenerate d orbitals Fe's Mössbauer splittings were mostly 1.6 to 3 times too large."}, "notes": ["The gradients are for atoms at rest. Vzz is the tensor's principal value of largest size. A coupling is the size of eQVzz/h, for the isotope's tabulated quadrupole moment Q (Stone, IAEA, INDC(NDS)-0833, 2021).", "Spin–orbit coupling is left out, which can move the gradients at and beside Yb. In our tests it moved some heavy elements' by next to nothing, and Bi's in Bi₂Se₃ by over half.", "The gradients are those of the magnetic state, whose order, uneven filling of the orbitals or slight distortion can give a site a gradient or an asymmetry that the structure's symmetry forbids. Where it makes a site's atoms differ, the largest is given. An NQR line leaves out the hyperfine field of that order, which would split it.", "The remaining notes are on the crystal's structure and ground state.", "r²SCAN binds trivalent Yb too weakly, by about 0.6 eV for each Yb atom beyond its usual error, and divalent YbCl₂ by 0.4, in our tests against measurement. It also puts Yb's filled 4f levels too high, which narrows the gap of a compound of divalent Yb or closes it.", "r²SCAN can give a metal moments that are too large, or that the real one lacks, and can choose the wrong order."], "caution": "Some of these results are doubtful; see the notes after them.", "structure": {"cell": {"a": 3.878, "c": 18.126}, "sites": [["Li", "3a", 0, 0, 0], ["Yb", "3b", 0, 0, 0.5], ["S", "6c", 0, 0, 0.2491]], "relaxed_in": "r²SCAN", "starting_structure": "a calculated one from the Materials Project"}, "values": {"sites": {"Li": {"Vzz_1e21_V_per_m2": 0.02}, "Yb": {"Vzz_1e21_V_per_m2": null}, "S": {"Vzz_1e21_V_per_m2": 1.68, "asymmetry": 0.08, "isotope": "33S", "quadrupole_coupling_size_MHz": 2.81, "highest_NQR_line_MHz": 1.41}}}, "ground_state": {"method": "r²SCAN", "program": "dft", "energy_above_hull_meV_per_atom": 36, "magnetic_order": "antiferromagnetic"}, "notes_on_the_results": {"notes": ["In 10²¹ V/m², Vzz comes out as +1.11 (asymmetry 0.82) at Yb. That isn't given as a value, since the f shell may be partly filled, and this calculation can't be relied on for which of its orbitals are filled.", "At S, a coarser mesh of k-points may change the gradient by up to a quarter, or by 0.04 × 10²¹ V/m² where it is small.", "At Li the asymmetry comes out as 0.03, with Vzz along c, and 7Li's coupling and highest NQR line as 0.019 and 0.009 MHz. Only Vzz is given as a value, and it shows only that the gradient is near zero, since in a metal so small a one may be mostly the k-mesh's noise.", "Where the asymmetry is near 1, Vzz's sign and axis say little.", "The remaining notes are on the crystal's structure and ground state.", "With an open 4f shell on Yb, the crystal may really have a gap: in our tests r²SCAN left none in NaYbS₂, to which HSE06 gave 2.2 eV."]}, "run_times": {"this_property": ["r²SCAN single point with electric field gradients, 2 runs (8 atoms, spin-polarised): 52 s (1,280 k-points) and 1.9 min (2,940 k-points) on 16 vCPUs (AMD EPYC)."]}}